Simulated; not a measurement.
{"formula": "Hf2ZrBi", "space_group": "P4/mmm", "property": "electric field gradients and quadrupole couplings", "method": {"name": "r²SCAN", "program": "dft", "known_error": "In our tests on 74 crystals, 83 quadrupole couplings of various elements lay typically 10% from the measured ones, and within 25% four times in five, though small ones can be far off."}, "notes": ["The gradients are for atoms at rest. Vzz is the tensor's principal value of largest size. A coupling is the size of eQVzz/h, for the isotope's tabulated quadrupole moment Q (Stone, IAEA, INDC(NDS)-0833, 2021, and for Bi arXiv:2503.19488). The gradients are calculated with harder PAW data than usual, which can change the gradients at elements other than Bi by about a tenth.", "Spin–orbit coupling is left out, which can move the gradients at and beside Hf and Bi. In our tests it moved some heavy elements' by next to nothing, and Bi's in Bi₂Se₃ by over half."], "caution": "Some of these results are doubtful; see the notes after them.", "structure": {"cell": {"a": 3.747, "c": 6.512}, "sites": [["Hf", "2g", 0, 0, 0.25], ["Zr", "1c", 0.5, 0.5, 0], ["Bi", "1d", 0.5, 0.5, 0.5]], "relaxed_in": "r²SCAN", "starting_structure": "a calculated one from the Alexandria database"}, "values": {"sites": {"Hf": {"Vzz_1e21_V_per_m2": -7.62, "asymmetry": 0.0, "isotope": "177Hf", "quadrupole_coupling_size_MHz": 621, "highest_NQR_line_MHz": 133}, "Zr": {"Vzz_1e21_V_per_m2": 13.1, "asymmetry": 0.0, "isotope": "91Zr", "quadrupole_coupling_size_MHz": 55.8, "highest_NQR_line_MHz": 16.7}, "Bi": {"Vzz_1e21_V_per_m2": 13.4, "asymmetry": 0.0, "Vzz_axis": "along c (towards a neighbouring Zr)", "isotope": "209Bi", "quadrupole_coupling_size_MHz": 137, "highest_NQR_line_MHz": 22.8}}}, "ground_state": {"method": "r²SCAN", "program": "dft", "energy_above_hull_meV_per_atom": 96, "magnetic_order": "none"}, "notes_on_the_results": {"notes": ["By Löwdin's projections, Bi's p orbital along the axis of Vzz holds 1.19 electrons, and the two across it 1.24 each on average. These counts move charge from anions to cations, so they compare only between sites with like neighbours, and to about 0.03 electron. In our tests an imbalance of under 0.2 electron followed the gradient poorly.", "At Hf and Zr, a coarser mesh of k-points may change the gradient by up to a quarter, or by 0.04 × 10²¹ V/m² where it is small.", "The remaining notes are on the crystal's structure and ground state.", "The crystal lies 96 meV per atom above another structure of this formula, one built by analogy with a form of ZrTi₂Bi, in space group Cmcm."]}, "run_times": {"this_property": ["r²SCAN single point with electric field gradients (4 atoms, 10,584 k-points, 800 eV cutoff): 56 s on 16 vCPUs (Intel Xeon).", "r²SCAN single point with electric field gradients (4 atoms, 4,356 k-points, 800 eV cutoff): 2.8 min on 4 vCPUs (Intel Xeon).", "r²SCAN single point (4 atoms, 2,250 k-points): 39 s on 4 vCPUs (Intel Xeon).", "Together these used 29 vCPU-minutes."]}}